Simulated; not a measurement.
{"formula": "ZnNi2TeO6", "space_group": "Pnnm", "property": "Bader charges", "method": {"name": "r²SCAN+U (U = 2.4 eV on Ni), with Bader's analysis of the density", "program": "our DFT code", "known_error": "In our tests on over 100 crystals, our DFT code's and VASP's mean charges of an element differed by 0.01 e in the median, and by about 0.3 e at most, in perchlorates, where our DFT code's match a calculation with all the electrons."}, "notes": ["A Bader charge is not an oxidation state: in a salt it's usually smaller, and in an alloy it also counts how the atoms share the space.", "Our own script averages the atoms' charges, and gives any maximum of the density on a bond between two like atoms of a non-metal or metalloid to those atoms.", "The values leave out spin–orbit coupling.", "The remaining notes are on the crystal's structure and ground state.", "In our tests on oxides of divalent Mn or Ni, the gap in r²SCAN with a U was mostly too narrow, by up to 1.8 eV.", "r²SCAN+U can choose the wrong magnetic order, or give one to a crystal that really has none."], "structure": {"cell": {"a": 5.034, "b": 5.146, "c": 8.424}, "sites": [["Zn", "2a", 0, 0, 0], ["Ni", "4f", 0, 0.5, 0.3], ["Te", "2b", 0, 0, 0.5], ["O", "4g", 0.3094, 0.1757, 0], ["O", "8h", 0.2222, 0.1661, 0.3421]], "relaxed_in": "r²SCAN+U (U = 2.4 eV on Ni)", "starting_structure": "a calculated one from the Alexandria database"}, "values": {"mean_charges_e": {"Zn": 1.39, "Ni": 1.36, "Te": 3.42, "O": -1.25}, "mean_basin_volumes_Å3": {"Zn": 10.6, "Ni": 8.9, "Te": 8.6, "O": 12.0}}, "ground_state": {"method": "r²SCAN+U", "program": "our DFT code", "energy_above_hull_meV_per_atom": 58, "magnetic_order": "antiferromagnetic"}, "run_times": {"this_property": ["Our DFT code, r²SCAN+U single point with Bader charges (20 atoms, 180 k-points, spin-polarised): 57 s on 16 vCPUs (AMD EPYC)."]}}